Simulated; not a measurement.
{"formula": "BaIn4", "space_group": "P-1", "property": "plasma frequency and Fermi velocity", "method": {"name": "r²SCAN", "program": "The DFT code and BoltzTraP2 26.3.1", "known_error": "In our tests on 28 metals, its plasma frequencies missed the measured ones by 13% in the median and were mostly too high, most of all in the magnets Fe and FeSn, at 1.7 and 2.6 times the measured."}, "notes": ["BoltzTraP2 interpolated the bands from 2862 irreducible k-points. The sums over the Fermi surface are at 300 K, without spin–orbit coupling. The plasma frequency is Drude's, unscreened. All electrons are taken to have one mean free path λ, which isn't calculated. Correlations that make electrons heavier are left out."], "caution": "The crystal's structure or ground state is in some doubt; see the notes after the results.", "structure": {"cell": {"a": 5.207, "b": 6.721, "c": 9.672, "alpha": 74.15, "beta": 75.08, "gamma": 69.08}, "sites": [["Ba", "2i", 0.1647, 0.3908, 0.2783], ["In", "2i", 0.1634, 0.7885, 0.9362], ["In", "2i", 0.1627, 0.0402, 0.6338], ["In", "2i", 0.4014, 0.2324, 0.9061], ["In", "2i", 0.4275, 0.725, 0.417]], "relaxed_in": "r²SCAN", "starting_structure": "a calculated one from the Alexandria database"}, "values": {"plasma_frequency_eV": 3.47, "rms_fermi_velocity_1e5_m_per_s": 6.84, "resistivity_times_mean_free_path_1e-16_ohm_m2": 30.1, "lowest_plasma_frequency_eV": 2.54, "highest_plasma_frequency_eV": 4.1, "resistivity_times_mean_free_path_along_best_axis_1e-16_ohm_m2": 22.9, "resistivity_times_mean_free_path_along_worst_axis_1e-16_ohm_m2": 48.9}, "ground_state": {"method": "r²SCAN", "program": "dft", "energy_above_hull_meV_per_atom": 39, "magnetic_order": "none"}, "notes_on_the_results": {"notes": ["The plasma frequency is 4.10 eV at 9° from [110], 3.59 at 22° from [1−10] and 2.54 at 10° from the normal to the ab plane, with a root mean square of 3.47. On their own k-mesh, these sums have 0.30 states per eV and atom at the Fermi level.", "The resistivity times λ is 22.9 × 10⁻¹⁶ Ω m² at 8° from [110], 28.1 at 12° from [1−10] and 48.9 at 9° from the normal to the ab plane, with a harmonic mean of 30.1.", "The remaining notes are on the crystal's structure and ground state.", "The crystal lies 39 meV per atom above another structure of this formula, one from the Materials Project in space group I4/mmm."]}, "run_times": {"this_property": ["r²SCAN single point with band energies, 8 runs (10 atoms, 160 k-points): from 28 s (bands at 127 k-points) to 63 s (bands at 1,431 k-points) on 16 vCPUs (Intel Xeon), summing to 6.0 min.", "BoltzTraP2, band interpolation and Boltzmann transport, 4 runs (10 atoms): from 3 s (6 bands, 127 irreducible k-points) to 42 s (7 bands, 2,862 irreducible k-points) on 4 vCPUs (AMD EPYC), summing to 59 s.", "Together these used 1.7 vCPU-hours."]}}